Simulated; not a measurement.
{"formula": "FeSbSe", "space_group": "P2_1/c", "property": "Seebeck coefficient against doping and temperature", "of": {"carriers": "electrons"}, "method": {"name": "Boltzmann equation at a constant relaxation time, on HSE06's bands with spin–orbit coupling, as our own script fitted them to its levels and r²SCAN's", "program": "The DFT code and BoltzTraP2 26.3.1", "known_error": "In our tests on 16 doped crystals with gaps under 1 eV in r²SCAN, it missed 66 measured coefficients by 20 μV/K in the median, and nine in ten by under 70."}, "notes": ["BoltzTraP2 interpolated the bands from 591 k-points that symmetry leaves distinct, and misses further points near the edges by about 2 meV.", "Each mass is that of one parabolic band with as many electrons and the same conductivity or Seebeck coefficient. Those are of the electrons alone, and count the undoped crystal's own among them.", "The values without an axis are for grains of all orientations side by side. In so low a symmetry the axes are the conductivity's principal ones, which are found anew at each doping and temperature.", "While one sign of carrier conducts, the coefficient depends on how the relaxation time changes with energy, and not on its length. The second set of values has scattering in proportion to the density of states, which in doped crystals missed measurements by more, nearly always falling short, and sometimes had the wrong sign.", "Doping only moves the Fermi level in the static crystal's bands, which is crude at 10²¹ per cm³. Phonon drag and polarons are left out, and whether the crystal can be so doped or so heated isn't calculated."], "caution": "Some of these results are doubtful; see the notes after them.", "structure": {"cell": {"a": 6.205, "b": 6.099, "c": 6.211, "beta": 113.35}, "sites": [["Fe", "4e", 0.2096, 0.0089, 0.202], ["Sb", "4e", 0.3569, 0.638, 0.1248], ["Se", "4e", 0.1461, 0.1376, 0.8278]], "relaxed_in": "r²SCAN", "starting_structure": "a calculated one from the Materials Project"}, "values": {"seebeck_coefficient_microvolt_per_K": null}, "ground_state": {"method": "r²SCAN", "program": "dft", "energy_above_hull_meV_per_atom": 137, "magnetic_order": "none"}, "notes_on_the_results": {"notes": ["The fit to HSE06's levels misses by more than our check allows. So the figures are only a guide, and aren't counted as this crystal's values.", "The bands are r²SCAN's, corrected by a fit to HSE06's own levels at 63 k-points. Near the edges the fit misses a point that is left out of it by about 61 meV, on average.", "The bands have a gap of 1.13 eV, against a gap of 0.72 eV in r²SCAN with spin–orbit coupling.", "Within 0.3 eV of their bottom, the conduction bands have minima at a point near k = (0.15, 0.3, 0.18) (2 valleys), at the zone-boundary point k = (0.5, 0, 0) (one valley) and at a point near k = (0.19, 0.5, 0.19) (2 valleys, 0.07 eV higher). Here k is in the reciprocal axes of the conventional cell. Near the valence band's top the fit misses one of HSE06's own levels by 153 meV. Valleys with a barrier of under 15 meV between them count as one.", "The undoped crystal's own electrons and holes change the coefficient by 10 μV/K or more up to 10¹⁹ per cm³ at 900 K, and the second set's often at heavier doping and lower temperature too. Those values hang on the gap, and on giving electrons and holes the same relaxation time.", "The undoped values hang on the gap, and the coefficient above all on the assumption that electrons and holes have the same relaxation time. At 600 K they hold only for a perfect crystal, since a real one's defects can outnumber so few carriers. At 600 K the coefficient can be tens of μV/K off, since the sums count no state over 18 kT from the Fermi level. At 300 K the gap is too wide for the sums to give them.", "The highest power factor is sought among the dopings of 10¹⁷ to 10²¹ per cm³ that give the coefficient the carriers' own sign, and leave the Fermi level within 0.5 eV of the gap. At 600 and 900 K it is still rising at one of those limits.", "The remaining notes are on the crystal's structure and ground state.", "Without spin–orbit coupling, a narrow gap in r²SCAN of a compound of Sb, Te, Hg or Tl can be too wide as well as too narrow."]}, "run_times": {"this_property": ["r²SCAN+SOC single point with band energies, 12 runs (12 atoms, 96 k-points): from 20 s (bands at 9 k-points) to 69 s (bands at 80 k-points) on 16 vCPUs (AMD EPYC), summing to 7.6 min.", "Gaussian-process model of a hybrid's correction to the bands, 5 runs: 2 to 4 s each on 4 vCPUs (AMD EPYC), summing to 17 s.", "HSE06+SOC single point with band energies, 5 runs (12 atoms, 20 k-points, light settings): from 96 s (bands at 9 k-points) to 2.3 min (bands at 12 k-points) on 32 vCPUs (AMD EPYC), summing to 9.3 min.", "BoltzTraP2, band interpolation and Boltzmann transport (12 atoms, 14 bands, 591 irreducible k-points): 22 s on 4 vCPUs (AMD EPYC).", "BoltzTraP2, band interpolation and search for valleys (12 atoms, 14 bands, 591 irreducible k-points): 16 s on 4 vCPUs (AMD EPYC).", "Together these used 7.0 vCPU-hours."]}}